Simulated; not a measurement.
{"material": "amorphous B₀.₆Ba₀.₄O₁.₁₁N₀.₁₂ on Si", "family": "amorphous insulators on silicon, germanium and other cubic channels", "design": {"channel": "Si", "host": "B", "guest": "Ba", "share": 0.4, "nitrogen": 0.1}, "what": "one periodic stack of amorphous B₀.₆Ba₀.₄O₁.₁₁N₀.₁₂ and Si(001), with two interfaces", "formula": "Ba23B35N9O78Si88", "method": "A stack is periodic, with two abrupt interfaces on Si(001), and has no native oxide, interlayer, hydrogen or fixed charge. The insulator has just enough extra anions to take the electrons of the faces' cut bonds. The insulator was melted and quenched between the faces by the learned potential PET-MAD, with every mass set to 25 u, under restraints that keep the channel whole, its back bonds free of anions, the anions apart and the film unpolarised. Then r²SCAN relaxed it for up to about eight steps at one k-point, with the channel's inner planes held, and lined up the two sides by the potentials at their atoms. The insulator's edges are medians over 6 cells of the glass alone, which PET-MAD quenched and r²SCAN relaxed. They are from PBE0 with 1/ε∞ of exact exchange, in one snapshot of PET-MAD's zero-point and 300 K vibrations. The channel's edges are HSE06's at r²SCAN's lattice, with the valence edge raised as spin–orbit coupling raises r²SCAN's. The code is our DFT code, but for the channel's lattice and spin–orbit shift and the glass's ε∞, which are VASP's.", "check_against_measurements": {"summary": "This method failed its check, against internal photoemission from one group on 12 channels and photoemission from seven groups on silicon. Between channels, a change in the insulator's conduction edge over the channel's valence edge was 0.68 eV off (root mean square), where 0.5 was allowed and predicting no change gives 0.70. A change of insulator was 0.69 eV off for electrons, against 0.64, and 0.87 for holes, against 0.92. Without silica, both were about twice as far off as predicting no change. Against internal photoemission, the conduction edges of insulators other than silica lay 0.5 eV too low on silicon, on average, and 0.5 eV too high on germanium. Barriers for holes were 0.7 eV too high on average, and Al₂O₃'s and HfO₂'s on silicon 0.9 to 2.3 eV too high. Nine of the alloy channels weren't compared, SiGe among them. The channel's gap, which the barrier for electrons subtracts, is unchecked, as are the density, the permittivity and the bonds.", "properties": {}}, "caveats": ["The potential feels no long-range field, and it sets where the ions near the interface end up, and so the interface's dipole. Melting eight pairs again in r²SCAN moved their mean barriers by up to 0.7 eV, and the standard errors leave that out.", "A stack has a gap if r²SCAN gives it over 0.3 eV at its one k-point. The others are averaged in, and the mean is unsound if they are the majority.", "By our own rule, a cell is partly crystallised if its cations' strongest Bragg peak is over half a perfect crystal's. Glassy ones have 0.15 to 0.4 of it, and some lie between.", "The hybrid's gaps of these glasses can miss those of real films by about 2 eV either way. Silica's is 9.9 eV against a measured 8.9 (Afanas'ev and Stesmans, 2000)."], "this_stack": {"electron_barrier_ev": 2.196, "hole_barrier_ev": 3.201, "r2scan_gap_at_one_k_point_ev": 0.023}, "mean_of_all_stacks": {"electron_barrier_ev": 1.797, "hole_barrier_ev": 3.6, "percent_with_a_gap": 90.0}, "partly_crystallised": false, "strongest_bragg_peak_of_the_cations": 0.132, "mean_atom_of_the_channel_faces": {"bonds_to_insulator_anions": 1.875, "bonds_to_insulator_cations": 0.0, "bonds_along_the_face": 0.125, "share_with_under_four_bonds": 0.0}, "largest_force_left_ev_angstrom": 0.152, "quench_ps": 14.1, "structure_from_learned_potential": {"lattice_angstrom": [[10.88, 0.0, 0.0], [0.0, 10.88, 0.0], [0.0, 0.0, 37.537]], "sites_fractional": [["Si", 0.9806, 0.9841, 0.3651], ["Si", 0.2606, 0.2631, 0.3572], ["Si", 0.9756, 0.4825, 0.3616], ["Si", 0.2637, 0.7626, 0.3632], ["Si", 0.4814, 0.9696, 0.366], ["Si", 0.7669, 0.2676, 0.3616], ["Si", 0.4682, 0.4746, 0.3638], ["Si", 0.7751, 0.7793, 0.3676], ["Si", 0.1204, 0.3785, 0.3243], ["Si", 0.3787, 0.1163, 0.3278], ["Si", 0.1218, 0.8752, 0.3282], ["Si", 0.3725, 0.623, 0.3264], ["Si", 0.6202, 0.3753, 0.3274], ["Si", 0.8755, 0.1228, 0.3271], ["Si", 0.6266, 0.8715, 0.3283], ["Si", 0.8723, 0.633, 0.3277], ["Si", 0.9978, 0.2476, 0.2896], ["Si", 0.248, 0.9982, 0.2908], ["Si", 0.0008, 0.75, 0.2905], ["Si", 0.2486, 0.5019, 0.2892], ["Si", 0.4993, 0.2469, 0.2907], ["Si", 0.7475, 0.9992, 0.2909], ["Si", 0.502, 0.748, 0.2907], ["Si", 0.7476, 0.5033, 0.2912], ["Si", 0.125, 0.125, 0.2536], ["Si", 0.375, 0.375, 0.2536], ["Si", 0.125, 0.625, 0.2536], ["Si", 0.375, 0.875, 0.2536], ["Si", 0.625, 0.125, 0.2536], ["Si", 0.875, 0.375, 0.2536], ["Si", 0.625, 0.625, 0.2536], ["Si", 0.875, 0.875, 0.2536], ["Si", 0.0, 0.0, 0.2174], ["Si", 0.25, 0.25, 0.2174], ["Si", 0.0, 0.5, 0.2174], ["Si", 0.25, 0.75, 0.2174], ["Si", 0.5, 0.0, 0.2174], ["Si", 0.75, 0.25, 0.2174], ["Si", 0.5, 0.5, 0.2174], ["Si", 0.75, 0.75, 0.2174], ["Si", 0.125, 0.375, 0.1811], ["Si", 0.375, 0.125, 0.1811], ["Si", 0.125, 0.875, 0.1811], ["Si", 0.375, 0.625, 0.1811], ["Si", 0.625, 0.375, 0.1811], ["Si", 0.875, 0.125, 0.1811], ["Si", 0.625, 0.875, 0.1811], ["Si", 0.875, 0.625, 0.1811], ["Si", 0.0, 0.25, 0.1449], ["Si", 0.25, 0.0, 0.1449], ["Si", 0.0, 0.75, 0.1449], ["Si", 0.25, 0.5, 0.1449], ["Si", 0.5, 0.25, 0.1449], ["Si", 0.75, 0.0, 0.1449], ["Si", 0.5, 0.75, 0.1449], ["Si", 0.75, 0.5, 0.1449], ["Si", 0.125, 0.125, 0.1087], ["Si", 0.375, 0.375, 0.1087], ["Si", 0.125, 0.625, 0.1087], ["Si", 0.375, 0.875, 0.1087], ["Si", 0.625, 0.125, 0.1087], ["Si", 0.875, 0.375, 0.1087], ["Si", 0.625, 0.625, 0.1087], ["Si", 0.875, 0.875, 0.1087], ["Si", 0.9992, 0.998, 0.0714], ["Si", 0.2501, 0.2532, 0.0713], ["Si", 0.9973, 0.5003, 0.0727], ["Si", 0.2568, 0.7476, 0.0713], ["Si", 0.4986, 0.9966, 0.072], ["Si", 0.7517, 0.2502, 0.0723], ["Si", 0.4982, 0.496, 0.0718], ["Si", 0.7537, 0.7506, 0.0725], ["Si", 0.1195, 0.3789, 0.0358], ["Si", 0.3773, 0.1245, 0.0354], ["Si", 0.1295, 0.8717, 0.0358], ["Si", 0.3766, 0.6179, 0.0333], ["Si", 0.6275, 0.3732, 0.0356], ["Si", 0.874, 0.1267, 0.0351], ["Si", 0.6226, 0.8673, 0.0361], ["Si", 0.8749, 0.6236, 0.0355], ["Si", 0.0113, 0.2406, 0.9968], ["Si", 0.2221, 0.0289, 0.0008], ["Si", 0.0269, 0.7235, 0.0001], ["Si", 0.2307, 0.5088, 0.9961], ["Si", 0.5268, 0.2228, 0.9993], ["Si", 0.7316, 0.0106, 0.0009], ["Si", 0.5537, 0.6927, 0.0022], ["Si", 0.7136, 0.5352, 0.0003], ["O", 0.4784, 0.9749, 0.8209], ["B", 0.7699, 0.5794, 0.6116], ["B", 0.2846, 0.2105, 0.7974], ["Ba", 0.4899, 0.7516, 0.4304], ["Ba", 0.736, 0.3035, 0.9227], ["O", 0.7481, 0.2169, 0.6416], ["O", 0.2315, 0.8737, 0.9087], ["B", 0.169, 0.56, 0.5686], ["B", 0.2285, 0.8001, 0.4846], ["O", 0.2783, 0.5134, 0.5803], ["Ba", 0.8965, 0.4448, 0.5351], ["O", 0.9926, 0.9686, 0.87], ["O", 0.1886, 0.2245, 0.3939], ["N", 0.812, 0.606, 0.643], ["B", 0.352, 0.3214, 0.9494], ["Ba", 0.8137, 0.9566, 0.6538], ["B", 0.3326, 0.4342, 0.6078], ["O", 0.7954, 0.9341, 0.9689], ["O", 0.6336, 0.1193, 0.9872], ["B", 0.4911, 0.0385, 0.6539], ["Ba", 0.5882, 0.2722, 0.8014], ["N", 0.2234, 0.894, 0.6832], ["B", 0.9248, 0.0675, 0.8701], ["O", 0.6572, 0.2444, 0.7251], ["O", 0.3102, 0.2573, 0.9216], ["O", 0.5586, 0.4556, 0.8925], ["O", 0.7206, 0.2372, 0.4013], ["O", 0.8672, 0.3621, 0.8679], ["B", 0.857, 0.2564, 0.6424], ["B", 0.2084, 0.5377, 0.7688], ["O", 0.9654, 0.2835, 0.959], ["Ba", 0.0435, 0.7641, 0.8888], ["Ba", 0.983, 0.7321, 0.4326], ["B", 0.1465, 0.8614, 0.6521], ["O", 0.3964, 0.6535, 0.8496], ["Ba", 0.075, 0.8482, 0.5746], ["B", 0.4681, 0.8048, 0.9422], ["O", 0.2249, 0.7019, 0.4006], ["O", 0.8214, 0.2517, 0.812], ["O", 0.3545, 0.8089, 0.9588], ["O", 0.7329, 0.5488, 0.5805], ["N", 0.7414, 0.7444, 0.6929], ["O", 0.1692, 0.8918, 0.7502], ["O", 0.1827, 0.6273, 0.7913], ["B", 0.1555, 0.3502, 0.7357], ["O", 0.5277, 0.7758, 0.7207], ["O", 0.1267, 0.6195, 0.9859], ["B", 0.6075, 0.2639, 0.496], ["O", 0.013, 0.5226, 0.4016], ["O", 0.0499, 0.0522, 0.3994], ["O", 0.4262, 0.1318, 0.6603], ["Ba", 0.074, 0.5214, 0.6496], ["Ba", 0.7254, 0.4734, 0.4253], ["B", 0.2354, 0.3676, 0.5137], ["O", 0.8259, 0.0908, 0.7131], ["B", 0.7639, 0.812, 0.7966], ["O", 0.9668, 0.1753, 0.8531], ["O", 0.8089, 0.083, 0.887], ["Ba", 0.18, 0.1721, 0.6675], ["O", 0.3718, 0.8653, 0.3732], ["Ba", 0.4004, 0.7613, 0.7845], ["B", 0.4838, 0.3998, 0.8725], ["N", 0.1771, 0.4628, 0.4995], ["Ba", 0.1106, 0.337, 0.8952], ["O", 0.6385, 0.8508, 0.7984], ["B", 0.8694, 0.1063, 0.5651], ["O", 0.939, 0.6384, 0.6954], ["O", 0.8224, 0.791, 0.9203], ["O", 0.9674, 0.2908, 0.6443], ["O", 0.1937, 0.6721, 0.4773], ["O", 0.7238, 0.708, 0.4028], ["O", 0.6221, 0.6734, 0.4896], ["Ba", 0.9873, 0.099, 0.7836], ["O", 0.7391, 0.5056, 0.96], ["O", 0.5505, 0.724, 0.9593], ["O", 0.5763, 0.1566, 0.4871], ["N", 0.8747, 0.8885, 0.3834], ["O", 0.0556, 0.547, 0.5809], ["O", 0.3607, 0.3675, 0.3721], ["B", 0.2993, 0.6049, 0.8614], ["O", 0.8665, 0.2109, 0.5511], ["N", 0.1304, 0.8815, 0.4948], ["O", 0.2088, 0.1703, 0.8202], ["O", 0.1178, 0.134, 0.9969], ["B", 0.0252, 0.9336, 0.4864], ["O", 0.3617, 0.247, 0.7748], ["O", 0.4467, 0.7679, 0.5809], ["O", 0.1858, 0.6432, 0.5391], ["Ba", 0.3814, 0.0649, 0.8807], ["O", 0.614, 0.5152, 0.7975], ["Ba", 0.411, 0.7313, 0.6552], ["N", 0.8481, 0.6001, 0.4825], ["B", 0.3196, 0.4909, 0.7136], ["O", 0.9682, 0.7966, 0.9662], ["B", 0.8557, 0.8391, 0.9507], ["B", 0.1844, 0.5919, 0.5055], ["B", 0.5949, 0.9392, 0.8224], ["B", 0.3796, 0.856, 0.5709], ["O", 0.6396, 0.3725, 0.5038], ["B", 0.275, 0.8892, 0.9409], ["B", 0.8765, 0.2715, 0.8438], ["O", 0.9174, 0.9676, 0.4797], ["Ba", 0.7423, 0.0418, 0.4341], ["Ba", 0.3299, 0.0655, 0.4919], ["O", 0.1762, 0.7563, 0.6333], ["O", 0.472, 0.2802, 0.9631], ["Ba", 0.6409, 0.6891, 0.8891], ["O", 0.8761, 0.0019, 0.5801], ["O", 0.8565, 0.8841, 0.7864], ["O", 0.2943, 0.2774, 0.5251], ["O", 0.4163, 0.3421, 0.8511], ["B", 0.6968, 0.5946, 0.8003], ["O", 0.5017, 0.8639, 0.9131], ["O", 0.457, 0.4509, 0.6083], ["B", 0.6951, 0.0723, 0.8699], ["O", 0.6074, 0.1562, 0.8746], ["Ba", 0.5349, 0.3485, 0.6646], ["O", 0.0551, 0.9392, 0.6409], ["O", 0.2528, 0.9972, 0.9598], ["O", 0.3462, 0.8287, 0.4818], ["O", 0.2365, 0.3931, 0.7082], ["O", 0.3066, 0.9418, 0.563], ["O", 0.867, 0.3798, 0.3691], ["B", 0.7419, 0.1687, 0.7188], ["B", 0.1363, 0.1308, 0.4153], ["N", 0.2906, 0.4213, 0.966], ["O", 0.1671, 0.1259, 0.4491], ["Ba", 0.2275, 0.4744, 0.4246], ["Ba", 0.9819, 0.704, 0.7605], ["O", 0.5572, 0.9456, 0.6481], ["O", 0.3104, 0.5534, 0.7458], ["O", 0.4973, 0.5242, 0.4036], ["O", 0.2017, 0.5624, 0.8749], ["Ba", 0.5114, 0.555, 0.5485], ["B", 0.8321, 0.6602, 0.6782], ["B", 0.737, 0.6441, 0.487], ["N", 0.7815, 0.681, 0.8045], ["B", 0.6349, 0.7597, 0.7084], ["O", 0.1336, 0.435, 0.763], ["O", 0.102, 0.2421, 0.7318], ["O", 0.3986, 0.5247, 0.6886], ["B", 0.1952, 0.8944, 0.7173], ["O", 0.5364, 0.9885, 0.4053], ["O", 0.6837, 0.9697, 0.8478], ["O", 0.2625, 0.3662, 0.6293]]}, "structure_after_r2scan": {"lattice_angstrom": [[10.88, 0.0, 0.0], [0.0, 10.88, 0.0], [0.0, 0.0, 37.537]], "sites_fractional": [["Si", 0.9853, 0.9834, 0.3644], ["Si", 0.2619, 0.263, 0.3573], ["Si", 0.9784, 0.4826, 0.3611], ["Si", 0.2664, 0.7615, 0.3629], ["Si", 0.4841, 0.9687, 0.3655], ["Si", 0.7693, 0.2676, 0.3613], ["Si", 0.4704, 0.4741, 0.3636], ["Si", 0.7777, 0.7781, 0.3671], ["Si", 0.1225, 0.3778, 0.3241], ["Si", 0.3799, 0.1163, 0.3279], ["Si", 0.1244, 0.8739, 0.3276], ["Si", 0.3746, 0.622, 0.3261], ["Si", 0.6218, 0.3744, 0.3272], ["Si", 0.8777, 0.1223, 0.327], ["Si", 0.6286, 0.8709, 0.3279], ["Si", 0.874, 0.6324, 0.3272], ["Si", 0.9982, 0.2481, 0.2896], ["Si", 0.2493, 0.9986, 0.2908], ["Si", 0.0014, 0.7504, 0.2903], ["Si", 0.2495, 0.5019, 0.2891], ["Si", 0.4994, 0.2472, 0.2907], ["Si", 0.7489, 0.9995, 0.2909], ["Si", 0.5025, 0.7484, 0.2906], ["Si", 0.7482, 0.503, 0.2911], ["Si", 0.125, 0.125, 0.2536], ["Si", 0.375, 0.375, 0.2536], ["Si", 0.125, 0.625, 0.2536], ["Si", 0.375, 0.875, 0.2536], ["Si", 0.625, 0.125, 0.2536], ["Si", 0.875, 0.375, 0.2536], ["Si", 0.625, 0.625, 0.2536], ["Si", 0.875, 0.875, 0.2536], ["Si", 0.0, 0.0, 0.2174], ["Si", 0.25, 0.25, 0.2174], ["Si", 0.0, 0.5, 0.2174], ["Si", 0.25, 0.75, 0.2174], ["Si", 0.5, 0.0, 0.2174], ["Si", 0.75, 0.25, 0.2174], ["Si", 0.5, 0.5, 0.2174], ["Si", 0.75, 0.75, 0.2174], ["Si", 0.125, 0.375, 0.1811], ["Si", 0.375, 0.125, 0.1811], ["Si", 0.125, 0.875, 0.1811], ["Si", 0.375, 0.625, 0.1811], ["Si", 0.625, 0.375, 0.1811], ["Si", 0.875, 0.125, 0.1811], ["Si", 0.625, 0.875, 0.1811], ["Si", 0.875, 0.625, 0.1811], ["Si", 0.0, 0.25, 0.1449], ["Si", 0.25, 0.0, 0.1449], ["Si", 0.0, 0.75, 0.1449], ["Si", 0.25, 0.5, 0.1449], ["Si", 0.5, 0.25, 0.1449], ["Si", 0.75, 0.0, 0.1449], ["Si", 0.5, 0.75, 0.1449], ["Si", 0.75, 0.5, 0.1449], ["Si", 0.125, 0.125, 0.1087], ["Si", 0.375, 0.375, 0.1087], ["Si", 0.125, 0.625, 0.1087], ["Si", 0.375, 0.875, 0.1087], ["Si", 0.625, 0.125, 0.1087], ["Si", 0.875, 0.375, 0.1087], ["Si", 0.625, 0.625, 0.1087], ["Si", 0.875, 0.875, 0.1087], ["Si", 0.9992, 0.9985, 0.0715], ["Si", 0.2505, 0.2532, 0.072], ["Si", 0.9948, 0.5031, 0.0725], ["Si", 0.2517, 0.7514, 0.0716], ["Si", 0.4965, 0.9986, 0.0722], ["Si", 0.7501, 0.2533, 0.0722], ["Si", 0.4974, 0.4958, 0.0719], ["Si", 0.7518, 0.7528, 0.0724], ["Si", 0.1188, 0.3772, 0.0375], ["Si", 0.3739, 0.1256, 0.0355], ["Si", 0.1275, 0.875, 0.0345], ["Si", 0.3721, 0.6202, 0.0355], ["Si", 0.6272, 0.3771, 0.0347], ["Si", 0.8722, 0.1266, 0.0361], ["Si", 0.6198, 0.8709, 0.0363], ["Si", 0.8702, 0.6252, 0.0348], ["Si", 0.0105, 0.2407, 0.9989], ["Si", 0.222, 0.0324, 0.9994], ["Si", 0.0221, 0.7258, 0.0], ["Si", 0.227, 0.5133, 0.9974], ["Si", 0.5234, 0.2258, 0.0004], ["Si", 0.7286, 0.0146, 0.0013], ["Si", 0.544, 0.6979, 0.0039], ["Si", 0.7061, 0.5444, 0.9994], ["O", 0.5069, 0.9663, 0.8236], ["B", 0.8172, 0.6096, 0.6111], ["B", 0.3302, 0.1709, 0.7893], ["Ba", 0.4947, 0.7502, 0.43], ["Ba", 0.7311, 0.3067, 0.9278], ["O", 0.7641, 0.235, 0.645], ["O", 0.205, 0.8991, 0.9066], ["B", 0.2076, 0.5563, 0.5705], ["B", 0.2351, 0.7974, 0.4866], ["O", 0.3107, 0.5098, 0.5862], ["Ba", 0.9217, 0.4438, 0.5358], ["O", 0.9952, 0.005, 0.8579], ["O", 0.1898, 0.2236, 0.3939], ["N", 0.8676, 0.6532, 0.6399], ["B", 0.3521, 0.3283, 0.9495], ["Ba", 0.84, 0.9594, 0.6556], ["B", 0.3634, 0.4213, 0.6123], ["O", 0.7948, 0.942, 0.9688], ["O", 0.6309, 0.1237, 0.987], ["B", 0.512, 0.037, 0.6604], ["Ba", 0.6155, 0.2921, 0.8071], ["N", 0.2548, 0.8988, 0.6851], ["B", 0.9419, 0.1054, 0.8699], ["O", 0.6961, 0.2594, 0.7289], ["O", 0.3137, 0.2716, 0.92], ["O", 0.5405, 0.44, 0.8975], ["O", 0.7257, 0.2376, 0.4014], ["O", 0.8724, 0.3998, 0.8763], ["B", 0.8744, 0.2703, 0.646], ["B", 0.2354, 0.5319, 0.7751], ["O", 0.9571, 0.2984, 0.9634], ["Ba", 0.0208, 0.7918, 0.8812], ["Ba", 0.9902, 0.7361, 0.4322], ["B", 0.1757, 0.8627, 0.6549], ["O", 0.4016, 0.6624, 0.8582], ["Ba", 0.0905, 0.83, 0.5788], ["B", 0.4438, 0.8015, 0.9413], ["O", 0.2266, 0.7017, 0.4005], ["O", 0.8467, 0.2862, 0.8199], ["O", 0.3224, 0.7916, 0.952], ["O", 0.7739, 0.567, 0.5818], ["N", 0.7802, 0.7481, 0.695], ["O", 0.2196, 0.8601, 0.7522], ["O", 0.2117, 0.6223, 0.7972], ["B", 0.1713, 0.3511, 0.7405], ["O", 0.5651, 0.7591, 0.7234], ["O", 0.1197, 0.6178, 0.9866], ["B", 0.6271, 0.2568, 0.501], ["O", 0.0146, 0.524, 0.4012], ["O", 0.0568, 0.0472, 0.399], ["O", 0.443, 0.1267, 0.6671], ["Ba", 0.1133, 0.523, 0.6511], ["Ba", 0.731, 0.4752, 0.4246], ["B", 0.2598, 0.3708, 0.5129], ["O", 0.8585, 0.1051, 0.7116], ["B", 0.8028, 0.8237, 0.7983], ["O", 0.9935, 0.2219, 0.8626], ["O", 0.8254, 0.1123, 0.8866], ["Ba", 0.1924, 0.168, 0.6734], ["O", 0.3745, 0.8644, 0.3726], ["Ba", 0.4345, 0.7542, 0.7923], ["B", 0.4731, 0.3868, 0.8748], ["N", 0.1867, 0.4593, 0.5004], ["Ba", 0.1043, 0.385, 0.9104], ["O", 0.6767, 0.859, 0.7996], ["B", 0.904, 0.1061, 0.5663], ["O", 0.9741, 0.6323, 0.6968], ["O", 0.8192, 0.8065, 0.9187], ["O", 0.9864, 0.3001, 0.6468], ["O", 0.2005, 0.6697, 0.4792], ["O", 0.7272, 0.7082, 0.4028], ["O", 0.6288, 0.6584, 0.4887], ["Ba", 0.007, 0.1138, 0.793], ["O", 0.7258, 0.5269, 0.9575], ["O", 0.5264, 0.7268, 0.9613], ["O", 0.5938, 0.1537, 0.4891], ["N", 0.8784, 0.8874, 0.3819], ["O", 0.0903, 0.5516, 0.5804], ["O", 0.362, 0.3678, 0.372], ["B", 0.2974, 0.6302, 0.8697], ["O", 0.9043, 0.2071, 0.5502], ["N", 0.1376, 0.8763, 0.4991], ["O", 0.2514, 0.1223, 0.8096], ["O", 0.1162, 0.1356, 0.9923], ["B", 0.0338, 0.9267, 0.4884], ["O", 0.4102, 0.2196, 0.7694], ["O", 0.4763, 0.7642, 0.5844], ["O", 0.2364, 0.6326, 0.5401], ["Ba", 0.3849, 0.0706, 0.8803], ["O", 0.6405, 0.5479, 0.8112], ["Ba", 0.4407, 0.7359, 0.6598], ["N", 0.8581, 0.5955, 0.4822], ["B", 0.3317, 0.493, 0.7174], ["O", 0.9615, 0.7954, 0.9657], ["B", 0.8531, 0.8463, 0.9504], ["B", 0.2069, 0.5875, 0.5069], ["B", 0.6279, 0.9528, 0.8211], ["B", 0.4017, 0.8445, 0.5733], ["O", 0.6626, 0.3621, 0.511], ["B", 0.2587, 0.8925, 0.9378], ["B", 0.8962, 0.3123, 0.8521], ["O", 0.9289, 0.9589, 0.4777], ["Ba", 0.7474, 0.0412, 0.4337], ["Ba", 0.3397, 0.0621, 0.4939], ["O", 0.2072, 0.758, 0.6361], ["O", 0.4684, 0.2866, 0.9644], ["Ba", 0.6357, 0.6665, 0.9], ["O", 0.9071, 0.0045, 0.5828], ["O", 0.8931, 0.8914, 0.7844], ["O", 0.3325, 0.288, 0.5222], ["O", 0.4196, 0.336, 0.849], ["B", 0.7334, 0.6172, 0.811], ["O", 0.4867, 0.8644, 0.914], ["O", 0.488, 0.433, 0.6126], ["B", 0.7149, 0.0991, 0.8675], ["O", 0.618, 0.1687, 0.8755], ["Ba", 0.5444, 0.3429, 0.6735], ["O", 0.0819, 0.9379, 0.6439], ["O", 0.2695, 0.997, 0.9601], ["O", 0.3507, 0.8291, 0.4808], ["O", 0.2448, 0.399, 0.7117], ["O", 0.3241, 0.9235, 0.5635], ["O", 0.87, 0.3797, 0.3682], ["B", 0.7781, 0.1829, 0.7205], ["B", 0.1445, 0.1246, 0.4149], ["N", 0.2836, 0.4265, 0.9662], ["O", 0.182, 0.1143, 0.4481], ["Ba", 0.2279, 0.4749, 0.4246], ["Ba", 0.0141, 0.7007, 0.7632], ["O", 0.5823, 0.9488, 0.6532], ["O", 0.3363, 0.5452, 0.7509], ["O", 0.5012, 0.5237, 0.4034], ["O", 0.1932, 0.5996, 0.8816], ["Ba", 0.5419, 0.545, 0.554], ["B", 0.8752, 0.6727, 0.6788], ["B", 0.7453, 0.635, 0.4873], ["N", 0.8266, 0.6967, 0.8106], ["B", 0.674, 0.7528, 0.7115], ["O", 0.1584, 0.4303, 0.7694], ["O", 0.1189, 0.243, 0.7362], ["O", 0.4025, 0.5296, 0.6904], ["B", 0.2366, 0.8808, 0.7195], ["O", 0.5416, 0.9863, 0.4048], ["O", 0.7197, 0.0191, 0.8387], ["O", 0.291, 0.3516, 0.6325]]}, "definitions": "The barrier for holes is the channel's valence edge less the insulator's, and that for electrons is the insulator's conduction edge less the channel's. By our own rule, the glass's valence edge passes over one filled level for every 20 anions, which in oxides usually puts it 0.2 to 0.7 eV under the highest, and with nitrogen can put it further. Its conduction edge passes over up to as many empty levels that are spread over fewer than ten atoms.", "run_times": ["r²SCAN and HSE06 on the channel's crystal in our DFT code (8 atoms): 26 s on 16 vCPUs (Intel Xeon).", "melt, quench and vibrations of the glass with PET-MAD, 6 runs (112 atoms): 2,874 to 3,070 s each on 4 vCPUs (AMD EPYC).", "r²SCAN relaxation of the glass in our DFT code, 6 runs (112 atoms): 888 to 1,437 s each on 16 vCPUs (Intel Xeon).", "levels of the glass in our DFT code, once with HSE06 and twice with dielectric-dependent PBE0, 6 runs (112 atoms): 399 to 1,462 s each on 16 vCPUs (Intel Xeon).", "melt and quench of the insulator on the channel with PET-MAD, 10 runs (233 atoms): 581 to 1,545 s each on 16 vCPUs (AMD EPYC, Intel Xeon).", "r²SCAN relaxation of the stack in our DFT code, 10 runs (233 atoms): 150 to 557 s each on 16 vCPUs (AMD EPYC, Intel Xeon)."]}